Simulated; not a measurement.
{"formula": "AlZrSbO6", "space_group": "P4_2nm", "property": "effective masses", "method": {"name": "r²SCAN without spin–orbit coupling or phonons, as the bare bands' conductivity masses, averaged over each edge's carriers at 300 K", "program": "The DFT code and BoltzTraP2 26.3.1", "known_error": "In our tests against HSE06 with spin–orbit coupling, r²SCAN's mean masses were 8% off for the electrons of 12 semiconductors and 13% off for the holes of nine, which were mostly too light."}, "notes": ["A carrier's mass is the harmonic mean over directions.", "The distance to the next band is the least at one k-point, among the states within 0.1 eV of the edge.", "The remaining notes are on the crystal's structure and ground state.", "The gap in r²SCAN is typically 20 to 30% too narrow, by our tests."], "values": {"electron_mass_mₑ": 0.97, "electron_masses_by_direction_mₑ": {"in the ab plane": 1.5, "along c": 0.56}, "electron_density_of_states_mass_mₑ": 1.1, "effective_density_of_conduction_states_at_300_K_per_cm3": 2.7e+19, "conduction_bottom_at": "Γ", "distance_to_the_next_conduction_band_eV": 0.48, "hole_mass_mₑ": 1.8, "hole_masses_by_direction_mₑ": {"in the ab plane": 1.7, "along c": 2.0}, "hole_density_of_states_mass_mₑ": 1.8, "effective_density_of_valence_states_at_300_K_per_cm3": 5.9e+19, "valence_top_at": "Γ", "distance_to_the_next_valence_band_eV": 0.33}, "structure": {"cell": {"a": 4.658, "c": 9.209}, "sites": [["Al", "2a", 0, 0, 0], ["Zr", "2a", 0, 0, 0.3315], ["Sb", "2a", 0, 0, 0.6663], ["O", "4c", 0.1839, 0.1839, 0.8373], ["O", "4c", 0.1973, 0.1973, 0.1557], ["O", "4c", 0.2049, 0.2049, 0.5073]], "relaxed_in": "r²SCAN", "starting_structure": "a calculated one from the Alexandria database"}, "ground_state": {"method": "r²SCAN", "program": "dft", "energy_above_hull_meV_per_atom": 60, "magnetic_order": "none"}, "run_times": {"this_property": ["r²SCAN single point with band energies, 2 runs (18 atoms, 75 k-points): 8 s (bands at 3 k-points) and 16 s (bands at 40 k-points) on 4 vCPUs (AMD EPYC).", "r²SCAN single point with band energies, 4 runs (18 atoms, 75 k-points): from 10 s (bands at 102 k-points) to 21 s (bands at 320 k-points) on 16 vCPUs (AMD EPYC), summing to 63 s.", "BoltzTraP2, band interpolation and Boltzmann transport (18 atoms, 4 bands, 246 irreducible k-points): 13 s on 4 vCPUs (AMD EPYC).", "Together these used 19 vCPU-minutes."]}}